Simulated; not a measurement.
{"formula": "RhPd2Cu", "space_group": "P4/mmm", "property": "orbital make-up of the electronic states", "method": {"name": "r²SCAN, with Löwdin's projections of the states", "program": "our DFT code", "known_error": "In our tests on 61 crystals, our DFT code and VASP agreed within 0.05 eV on a centre and 1 point on a share nine times in ten, but another choice of orbitals often changes a share by 10 to 60% of itself, and typically moves a centre by 0.1 eV, or by 0.3 for an early metal's d and 0.7 for a metal's p."}, "notes": ["Our DFT code projects the states on free atoms' orbitals, made orthogonal by Löwdin's method, and our own script averages over energy, so counts and shares are approximate.", "A shell's centre is the mean energy of the middle 80% of its filled states, over all its element's atoms, and its marks are the means around their 10% and 90% points. Its count includes its share of the bonds, so a formally empty shell has one too.", "Energies are from the Fermi level, and states are counted down to −12 eV. A shell may have gaps between its marks, so its centre is a mean and needn't be a level. Weight in a distant band can pull a mark far out, and the centre too.", "Densities of states are of both spins, and are converged to about 5%, except beside narrow peaks and in dips. Those at the Fermi level are averaged over about 0.1 eV, so beside a steep edge they take in its tail.", "The rest of the states lies in shells that aren't named, such as most elements' outer s, or in no orbital, as between the atoms. Most metals' empty p shells aren't projected on, so their neighbours' counts and shares take in part of that weight.", "The remaining notes are on the crystal's structure and ground state.", "r²SCAN can give a metal moments that are too large, or that the real one lacks, and can choose the wrong order."], "caution": "The crystal's structure or ground state is in some doubt; see the notes after the results.", "values": {"filled_shells": {"Rh 4d": {"electrons_per_atom": 8.1, "centre_eV": -2.67, "lower_mark_eV": -5.1, "upper_mark_eV": -0.5}, "Pd 4d": {"electrons_per_atom": 9.3, "centre_eV": -2.96, "lower_mark_eV": -5.0, "upper_mark_eV": -0.8}, "Cu 3d": {"electrons_per_atom": 9.8, "centre_eV": -2.26, "lower_mark_eV": -4.0, "upper_mark_eV": -1.0}}, "states_at_the_fermi_level_per_eV_per_atom": 0.58, "mean_states_per_eV_per_atom_in_ranges_from_the_fermi_level": {"−1.5 to 0 eV": 1.55, "−0.3 to 0 eV": 0.71, "0 to 0.3 eV": 0.82, "0 to 1.5 eV": 0.53}, "shares_at_the_fermi_level_percent": {"Rh 4d": 44, "Pd 4d": 37, "Cu 3d": 7, "the rest": 12}, "states_at_the_fermi_level_per_eV_per_atom_of_its_element": {"Rh 4d": 1.02, "Pd 4d": 0.43, "Cu 3d": 0.17}}, "structure": {"cell": {"a": 2.738, "c": 7.413}, "sites": [["Rh", "1a", 0, 0, 0], ["Pd", "2h", 0.5, 0.5, 0.2611], ["Cu", "1b", 0, 0, 0.5]], "relaxed_in": "r²SCAN", "starting_structure": "a calculated one from the Alexandria database"}, "ground_state": {"method": "r²SCAN", "program": "our DFT code", "energy_above_hull_meV_per_atom": 58, "magnetic_order": "ferromagnetic"}, "notes_on_the_results": {"notes": ["Within 1.5 eV of the Fermi level the density of states, per eV and atom and averaged over about 0.1 eV, is highest (1.98) at the lower end of that range. Within 1.5 eV of the Fermi level it is lowest (0.26) at the upper end of that range.", "The remaining notes are on the crystal's structure and ground state.", "The ground state leaves out spin–orbit coupling, which is strong on Rh, and can change or remove the moments, and with them the order and any gap."]}, "run_times": {"this_property": ["Our DFT code, r²SCAN single point with density of states (4 atoms, 845 k-points, 5,184-point k-mesh for the density of states, spin-polarised): 40 s on 4 vCPUs (Intel Xeon)."]}}